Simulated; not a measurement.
{"formula": "ZnSiN2", "space_group": "Pna2_1", "property": "Seebeck coefficient against doping and temperature", "of": {"carriers": "electrons"}, "method": {"name": "Boltzmann equation at a constant relaxation time, on r²SCAN's bands with spin–orbit coupling", "program": "The DFT code and BoltzTraP2 26.3.1", "known_error": "In our only tests with gaps over 1 eV in r²SCAN, on three oxides and TiCoSb, whose gaps reach 2.2 eV, it fell short of all 14 measured coefficients, typically by a third."}, "notes": ["BoltzTraP2 interpolated the bands from 472 k-points that symmetry leaves distinct, and misses further points near the edges by about 1 meV.", "Each mass is that of one parabolic band with as many electrons and the same conductivity or Seebeck coefficient.", "The values without an axis are for grains of all orientations side by side.", "While one sign of carrier conducts, the coefficient depends on how the relaxation time changes with energy, and not on its length. The second set of values has scattering in proportion to the density of states, which in doped crystals missed measurements by more, nearly always falling short, and sometimes had the wrong sign.", "The highest power factor is sought among the dopings of 10¹⁷ to 10²¹ per cm³ that give the coefficient the carriers' own sign, and leave the Fermi level within 0.5 eV of the gap.", "Doping only moves the Fermi level in the static crystal's bands, which is crude at 10²¹ per cm³. Phonon drag and polarons are left out, and whether the crystal can be so doped or so heated isn't calculated.", "The remaining notes are on the crystal's structure and ground state.", "The gap in r²SCAN is typically 20 to 30% too narrow, by our tests."], "caution": "Some of these results are doubtful; see the notes after them.", "structure": {"cell": {"a": 5.235, "b": 6.254, "c": 5.022}, "sites": [["Zn", "4a", 0.0837, 0.1245, 0], ["Si", "4a", 0.0727, 0.6251, 0.0009], ["N", "4a", 0.0555, 0.5988, 0.3468], ["N", "4a", 0.1077, 0.1519, 0.4055]], "relaxed_in": "r²SCAN", "starting_structure": "a calculated one from the Materials Project"}, "values": {"net_doping_per_cm3": [1e+18, 1e+19, 1e+20, 1e+21], "seebeck_coefficient_microvolt_per_K": {"300 K": [-356, -171, -49, null], "600 K": [-446, -253, -94, null], "900 K": [-501, -305, -131, null]}, "seebeck_coefficient_with_scattering_by_density_of_states_microvolt_per_K": {"300 K": [-306, -130, -28, null], "600 K": [-396, -205, -58, null], "900 K": [-448, -253, -87, null]}, "seebeck_coefficient_by_axis_microvolt_per_K": {"a": {"300 K": [-356, -170, -48, null], "600 K": [-445, -252, -92, null], "900 K": [-499, -303, -129, null]}, "b": {"300 K": [-356, -171, -49, null], "600 K": [-447, -254, -95, null], "900 K": [-502, -307, -133, null]}, "c": {"300 K": [-356, -171, -49, null], "600 K": [-446, -253, -94, null], "900 K": [-501, -305, -131, null]}}, "conductivity_over_relaxation_time_1e18_per_ohm_m_s": {"300 K": [0.08, 0.79, 7.2, null], "600 K": [0.077, 0.77, 7.1, null], "900 K": [0.074, 0.74, 6.9, null]}, "conductivity_over_relaxation_time_by_axis_1e18_per_ohm_m_s": {"a": {"300 K": [0.073, 0.72, 6.5, null], "600 K": [0.07, 0.69, 6.3, null], "900 K": [0.067, 0.66, 6.1, null]}, "b": {"300 K": [0.083, 0.82, 7.6, null], "600 K": [0.08, 0.8, 7.5, null], "900 K": [0.077, 0.77, 7.3, null]}, "c": {"300 K": [0.085, 0.84, 7.7, null], "600 K": [0.082, 0.81, 7.5, null], "900 K": [0.078, 0.78, 7.3, null]}}, "fermi_level_above_the_conduction_band_bottom_eV": {"300 K": [-0.04, 0.04, 0.21, null], "600 K": [-0.14, -0.01, 0.2, null], "900 K": [-0.26, -0.07, 0.18, null]}, "conductivity_mass_in_electron_masses": {"300 K": [0.35, 0.35, 0.39, null], "600 K": [0.37, 0.37, 0.4, null], "900 K": [0.38, 0.38, 0.41, null]}, "seebeck_mass_in_electron_masses": {"300 K": [0.34, 0.34, 0.36, null], "600 K": [0.35, 0.35, 0.36, null], "900 K": [0.35, 0.35, 0.36, null]}, "highest_power_factor_over_relaxation_time_1e10_W_per_m_K2_s": {"300 K": 2.4, "600 K": 6.6, "900 K": 12}, "doping_at_that_power_factor_per_cm3": {"300 K": 2e+19, "600 K": 5e+19, "900 K": 9e+19}, "seebeck_coefficient_at_that_power_factor_microvolt_per_K": {"300 K": -131, "600 K": -134, "900 K": -136}, "gap_of_these_bands_eV": 3.87}, "ground_state": {"method": "r²SCAN", "program": "dft", "energy_above_hull_meV_per_atom": 0, "magnetic_order": "none"}, "notes_on_the_results": {"notes": ["The bands have a gap of 3.87 eV, against a gap of 3.87 eV without spin–orbit coupling.", "Within 0.3 eV of their bottom, the conduction bands have minima at Γ (one valley).", "A null Seebeck coefficient at one doping is where the Fermi level would lie over 0.5 eV beyond the gap, which wasn't calculated."]}, "run_times": {"this_property": ["r²SCAN+SOC single point with band energies, 4 runs (16 atoms, 72 k-points): from 23 s (bands at 22 k-points) to 94 s (bands at 232 k-points) on 16 vCPUs (AMD EPYC), summing to 4.3 min.", "BoltzTraP2, band interpolation and Boltzmann transport (16 atoms, 18 bands, 472 irreducible k-points): 28 s on 4 vCPUs (AMD EPYC).", "BoltzTraP2, band interpolation and search for valleys (16 atoms, 18 bands, 472 irreducible k-points): 22 s on 4 vCPUs (AMD EPYC).", "Together these used 72 vCPU-minutes."]}}